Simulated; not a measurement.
{"formula": "MoFe4Rh", "space_group": "F-43m", "property": "relaxed structure and formation energy", "method": {"name": "r²SCAN", "program": "dft", "known_error": "On magnetic metals in our tests, it missed measured formation enthalpies by 0.08 eV per atom and volumes by 2% on average. Its competing phases and elements may have used any of our builds. Put on one zero, their energies agreed within 0.13 meV per atom in nine of ten, but about one magnetic run in fifty ended in another state."}, "notes": ["A learned potential took the relaxation's first steps, and DFT finished it. No distortion of lower symmetry was looked for, except any that an order of spins or orbitals brings, so the crystal may be unstable against one.", "The hull is built from a list of measured and predicted phases of these elements, in the same method. Most of those were relaxed by a learned potential and then loosely by DFT, which in a few left the potential's cell as it was.", "In our tests the cohesive energies of 22 transition metals missed by 0.4 eV per atom on average, and a compound carries its elements' errors in proportion.", "The states at the Fermi level are averaged over about 0.1 eV.", "The formation energy is relative to bcc Mo, ferromagnetic bcc Fe and fcc Rh.", "Our list of phases has no other structure of this formula, so none was compared.", "r²SCAN puts the magnetic metals Cr, Fe and Co too low in energy beside many of their compounds, so one that has been made can seem unstable, most of all where that element is among its competing phases. In our tests, the formation energies of CoSb, Co₂P, Zr₂Co, HfCo₂, FeGe, FeSi and Cr₃Si lay about 0.1 to 0.2 eV per atom above measured ones, but those of Pt's alloys with Cr or Fe (CrPt₃, FePt, FePt₃ and Fe₃Pt) lay about as far below.", "r²SCAN can give a metal moments that are too large, or that the real one lacks, and can choose the wrong order."], "structure": {"cell": {"a": 6.713}, "sites": [["Mo", "4a", 0, 0, 0], ["Fe", "16e", 0.6254, 0.6254, 0.6254], ["Rh", "4c", 0.25, 0.25, 0.25]], "relaxed_in": "r²SCAN", "before_relaxation": {"source": "a calculated one from the Alexandria database", "space_group": "F-43m", "cell": {"a": 6.65}, "sites": [["Mo", "4a", 0, 0, 0], ["Fe", "16e", 0.6248, 0.6248, 0.6248], ["Rh", "4c", 0.25, 0.25, 0.25]]}}, "values": {"formation_energy_eV_per_atom": 0.063, "energy_above_hull_meV_per_atom": 173, "cohesive_energy_eV_per_atom": 4.89, "band_gap_eV": 0.0, "states_at_fermi_level_per_eV_per_atom": 0.79, "unenhanced_sommerfeld_coefficient_mJ_per_K2_per_mol_of_atoms": 1.85, "density_g_per_cm3": 9.27, "volume_Å3_per_atom": 12.61, "magnetic_order": "ferrimagnetic", "kind_of_order_is_decided_in_this_method": true, "net_moment_μB_per_formula_unit": 9.06, "dimensions_of_bonding": 3, "is_polar": false, "nearest_neighbours_Å": {"Fe–Fe": 2.37, "Fe–Rh": 2.78, "Mo–Fe": 2.78}, "neighbours": {"Mo": "12 Fe at 2.78 Å and 4 Rh at 2.91 Å", "Fe": "6 Fe (3 at 2.37 and 3 at 2.38 Å), 3 Mo at 2.78 Å and 3 Rh at 2.78 Å [icosahedron]", "Rh": "12 Fe at 2.78 Å and 4 Mo at 2.91 Å"}, "lowest_mixture_of_other_formulas": [{"formula": "Fe3Rh", "space_group": "P4/mmm", "share_of_atoms": 0.667, "formation_energy_eV_per_atom": -0.165, "structure_is_from": "Alexandria"}, {"formula": "Fe", "share_of_atoms": 0.167}, {"formula": "Mo", "share_of_atoms": 0.167}], "energy_above_that_mixture_meV_per_atom": 173}, "run_times": {"relaxation_and_ground_state": ["The learned potential PET-OMat, first guess at the structure, which DFT may not use (6 atoms): 9 s on 4 vCPUs (AMD EPYC).", "r²SCAN single point (6 atoms, 5×5×5 k-mesh, spin-polarised): 12 s on 4 vCPUs (AMD EPYC).", "r²SCAN relaxation (6 atoms, 8×8×8 k-mesh, spin-polarised, 6 steps): 13 s on 4 vCPUs (AMD EPYC).", "r²SCAN relaxation (6 atoms, 8×8×8 k-mesh, spin-polarised, 7 steps): 16 s on 16 vCPUs (AMD EPYC).", "r²SCAN single point, 12 runs: from 6 s (6 atoms, 9×9×9 k-mesh, light settings) to 55 s (6 atoms, 1,152 k-points, spin-polarised) on 4 vCPUs, summing to 5.1 min.", "r²SCAN single point, 4 runs (12 atoms, 432 k-points, spin-polarised, light settings): 5 to 25 s each on 16 vCPUs (AMD EPYC), summing to 54 s.", "r²SCAN single point with band energies (6 atoms, 11×11×11 k-mesh, bands at 108 k-points, spin-polarised): 27 s on 4 vCPUs (Intel Xeon).", "Together these used 43 vCPU-minutes."]}}